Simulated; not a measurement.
{"formula": "K3SrNp2O9", "space_group": "P3m1", "property": "magnetic ground state among collinear orders", "method": {"name": "r²SCAN+U (U = 1 eV on Np)", "program": "dft", "known_error": "Our tests don't give its error for the magnetic order of a compound of Np or Pu, and it can choose the wrong order, or give one to a crystal that really has none."}, "notes": ["The moments are spins alone, and a site's is that within a sphere whose radius is about 0.4 of its atom's shortest bond.", "A label such as Np2 counts that element's sites, in the structure's order.", "The values with spin–orbit coupling rest on a further run, with no atom moved and the spins started along c. All the others leave it out. A small change in an actinide's spin doesn't show that the coupling matters little.", "The moments on neptunium are the spins alone, without the orbital moment, which opposes the spin and is usually as large or larger. The real moments on neptunium, and their order, may be quite different, or they may vanish.", "With spin–orbit coupling a gap in r²SCAN+U is usually too narrow, so it needn't be nearer the real one than the gap without.", "With a U, an order of the f orbitals can distort a crystal far more than it really does."], "caution": "Some of these results are doubtful; see the notes after them.", "structure": {"cell": {"a": 6.137, "c": 7.579}, "sites": [["K", "1a", 0, 0, 0], ["K", "1b", "1/3", "2/3", 0.3295], ["K", "1c", "2/3", "1/3", 0.6494], ["Sr", "1a", 0, 0, 0.4927], ["Np", "1b", "1/3", "2/3", 0.8364], ["Np", "1c", "2/3", "1/3", 0.1539], ["O", "3d", 0.1831, 0.8169, 0.6882], ["O", "3d", 0.4955, 0.5045, 0.991], ["O", "3d", 0.8185, 0.1815, 0.3016]], "relaxed_in": "r²SCAN+U (U = 1 eV on Np)", "starting_structure": "a calculated one from the Alexandria database"}, "values": {"magnetic_order": "ferromagnetic", "kind_of_order_is_decided_in_this_method": false, "net_moment_μB_per_formula_unit": 1.0, "magnetisation_T": 0.047, "site_moments_μB": {"Np2": 1.01, "Np1": -0.04, "O3": -0.06}, "with_spin_orbit": {"sizes_of_spin_moments_μB": {"Np": {"from": 0.04, "to": 0.94}}, "net_spin_moment_μB_per_formula_unit": 0.94}, "without_it_on_the_same_k_points": {"sizes_of_spin_moments_μB": {"Np": {"from": 0.04, "to": 1.01}}, "net_spin_moment_μB_per_formula_unit": 1.0}, "list_of_orders": [{"order": "spins opposed in 2/3 of the Np2–Np2 pairs at 6.14 Å and all at 7.58 Å", "energy_meV_per_magnetic_atom": 0.0}, {"order": "parallel spins", "energy_meV_per_magnetic_atom": 0}, {"order": "spins opposed in none of the Np2–Np2 pairs at 6.14 Å and all at 7.58 Å", "energy_meV_per_magnetic_atom": 0.1}, {"order": "spins opposed in 2/3 of the Np2–Np2 pairs at 6.14 Å and none at 7.58 Å", "energy_meV_per_magnetic_atom": 0.1}]}, "ground_state": {"method": "r²SCAN+U", "program": "dft", "energy_above_hull_meV_per_atom": 70}, "notes_on_the_results": {"notes": ["By their coarse meshes of k-points, the list's energies can be several meV off.", "The lowest orders that were compared lie within 1 meV per magnetic atom of each other, so in this method the crystal would order only below about 10 K, if at all, unless other pairs of spins couple more strongly.", "The crystal's relaxation began in space group P-3m1 with 15 atoms in the primitive cell, and didn't keep that symmetry.", "The magnetic order is undecided, since the lowest states are too close to rank with confidence. One of them has opposed spins and no net moment, and the values are for another.", "This is the lowest state found from five collinear starts. The list's distances and energies, per magnetic atom, are from rougher runs with fewer k-points, on the structure relaxed from parallel spins. With the full k-points, and relaxed only where that promised a gain, the best other state lies within 0.1 meV per magnetic atom of it. The list leaves out the state without moments, which lies at +918. The atoms that count as magnetic here are half of the Np.", "The electrons with a U may settle in several states, and this is the lowest that a search found in this cell. The orbitals with a U have less symmetry than the starting structure, and the atoms were free to follow. A run that starts from free atoms' orbitals, with high parallel spins, ends instead in a metal. That lies 16 meV per atom above the lowest state that a search of the orbitals finds, with both on a starting guess that a learned potential had relaxed and DFT hadn't."]}}